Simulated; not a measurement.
{"formula": "Zr4NbTe4", "space_group": "I4/m", "property": "relaxed structure and formation energy", "method": {"name": "r²SCAN", "program": "dft", "known_error": "On compounds other than oxides and halides in our tests, it missed measured formation enthalpies by 0.06 eV per atom and volumes by 1.6% on average. Its competing phases and elements may have used one too. Put on one zero, their energies agreed within 0.13 meV per atom in nine of ten, but about one magnetic run in fifty ended in another state."}, "notes": ["A learned potential took the relaxation's first steps, and DFT finished it. No distortion of lower symmetry was looked for, except any that an order of spins or orbitals brings, so the crystal may be unstable against one.", "The values with spin–orbit coupling rest on a further run, with no atom moved. All the others leave it out.", "The hull is built from a list of measured and predicted phases of these elements, in the same method. Most of those were relaxed by a learned potential and then loosely by DFT, which in a few left the potential's cell as it was.", "In our tests the cohesive energies of 22 transition metals missed by 0.4 eV per atom on average, and a compound carries its elements' errors in proportion.", "The states at the Fermi level are averaged over about 0.1 eV.", "The formation energy is relative to ω-Zr (lower in r²SCAN than its usual form), bcc Nb and trigonal Te.", "Our list of phases has no other structure of this formula, so none was compared."], "values": {"formation_energy_eV_per_atom": -0.926, "energy_above_hull_meV_per_atom": 0, "cohesive_energy_eV_per_atom": 5.18, "band_gap_eV": 0.0, "states_at_fermi_level_per_eV_per_atom": 0.46, "unenhanced_sommerfeld_coefficient_mJ_per_K2_per_mol_of_atoms": 1.08, "density_g_per_cm3": 7.18, "volume_Å3_per_atom": 24.88, "magnetic_order": "none", "formation_energy_with_spin_orbit_eV_per_atom": -0.918, "band_gap_with_spin_orbit_eV": 0.0, "states_at_fermi_level_with_spin_orbit_per_eV_per_atom": 0.47, "dimensions_of_bonding": 3, "is_polar": false, "nearest_neighbours_Å": {"Zr–Te": 2.92, "Nb–Te": 3.06}, "neighbours": {"Zr": "5 Te (2 at 2.92, 2 at 2.93 and 1 at 2.96 Å), 2 Nb at 3.08 Å and 4 Zr (2 at 3.37 and 2 at 3.62 Å)", "Nb": "4 Te at 3.06 Å and 8 Zr at 3.08 Å", "Te": "5 Zr (2 at 2.92, 2 at 2.93 and 1 at 2.96 Å) and 1 Nb at 3.06 Å"}, "shortest_distances_of_other_pairs_Å": {"Nb–Nb": 3.9}, "lowest_mixture_of_other_formulas": [{"formula": "ZrTe", "space_group": "P-6m2", "share_of_atoms": 0.889, "formation_energy_eV_per_atom": -1.039, "structure_is_from": "the Materials Project"}, {"formula": "Nb", "share_of_atoms": 0.111}], "energy_above_that_mixture_meV_per_atom": -2}, "structure": {"cell": {"a": 10.719, "c": 3.898}, "sites": [["Zr", "8h", 0.3145, 0.377, 0], ["Nb", "2a", 0, 0, 0], ["Te", "8h", 0.0561, 0.2803, 0]], "relaxed_in": "r²SCAN", "before_relaxation": {"source": "a calculated one, made by putting other elements into a structure from the Materials Project or the Crystallography Open Database and relaxing it with the learned potential PET-OMat", "space_group": "I4/m", "cell": {"a": 10.758, "c": 3.853}, "sites": [["Zr", "8h", 0.3136, 0.3748, 0], ["Nb", "2a", 0, 0, 0], ["Te", "8h", 0.055, 0.2821, 0]]}}, "notes_on_the_results": {"notes": ["Through its 5 Te, Zr shares edges with 6 Zr and 2 Nb, and corners with 8 Zr (Zr–Te–Zr 124 to 138°) and 1 Nb. Through its 4 Te, Nb shares edges with 8 Zr, and corners with 4 Zr.", "No lower state came from starting with parallel or opposed spins. The first, coarse run had moments, which died in the relaxation."]}, "run_times": {"relaxation_and_ground_state": ["The learned potential PET-MAD, first guess at the structure, which DFT may not use (9 atoms): 15 s on 4 vCPUs (AMD EPYC).", "r²SCAN single point, 6 runs (9 atoms): from 10 s (160 k-points, light settings) to 19 s (160 k-points, spin-polarised, light settings) on 4 vCPUs (AMD EPYC), summing to 89 s.", "r²SCAN single point, 6 runs: from 11 s (9 atoms, 648 k-points) to 39 s (18 atoms, 96 k-points, spin-polarised, light settings) on 16 vCPUs (AMD EPYC), summing to 2.1 min.", "r²SCAN relaxation, 2 runs (9 atoms, 160 k-points, spin-polarised, 6 steps): 15 to 17 s each on 16 vCPUs (AMD EPYC).", "r²SCAN single point with band energies (9 atoms, 192 k-points, bands at 166 k-points): 10 s on 16 vCPUs (AMD EPYC).", "r²SCAN single point with density of states (9 atoms, 81 k-points, 648-point k-mesh for the density of states): 9 s on 16 vCPUs (AMD EPYC).", "r²SCAN+SOC single point with density of states (9 atoms, 81 k-points, 648-point k-mesh for the density of states): 24 s on 16 vCPUs (AMD EPYC).", "Together these used 61 vCPU-minutes."]}}